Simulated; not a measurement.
{"material": "amorphous Ga₀.₈Tm₀.₂O₁.₅ on GaN", "family": "amorphous insulators on GaN and silicon carbide", "design": {"channel": "GaN", "host": "Ga", "guest": "Tm", "share": 0.2, "nitrogen": 0}, "what": "one cell of amorphous Ga₀.₈Tm₀.₂O₁.₅", "formula": "Ga37Tm9O69", "method": "Quenched from the melt with the learned potential PET-MAD, which also gave the vibrations, and relaxed with its cell in r²SCAN (our DFT code). The gap with vibrations is from one snapshot, so its difference from the gap at rest is noisy. A gap is at Γ. It passes over one filled level for every 20 anions, and up to as many empty ones that are spread over fewer than ten atoms. The optical permittivity is from r²SCAN in VASP.", "check_against_measurements": {"summary": "Barriers for holes were compared with 18 photoemission values from three groups, mostly of simple oxides on GaN. A change of insulator within one group's values was 0.63 eV off, against 1.03 eV for predicting no change, but among the metal oxides alone it was hardly better than predicting no change. Barriers for electrons failed the same check (1.6 eV off, no better than no change), and oxynitrides, the interface's own dipole and the other properties are unchecked.", "properties": {"barrier for holes": {"bar": "missed, with an error in a change of 0.63 eV, where 0.5 was allowed and predicting no change gives 1.03", "least_change_taken_as_resolved": "0.65 eV"}}, "failed": {"barrier for electrons": "an error in a change of 1.63 eV, against a bar of 0.50 and 1.60 for predicting no change"}}, "known_limit": "Against 12 measured cases on GaN and SiC, ten of this method's conduction edges were within about 0.8 eV, as often high as low. MgO's was about 3 eV too low, and that of an oxide of Al and Ti 1.5 eV too high. So a change in the barrier for electrons between insulators was no better than predicting none. Where our DFT code holds a lanthanide's 4f shell in the core, it uses pslibrary's PAW files with an added f projector. That projector was set by agreement with VASP, so a repeat in VASP isn't wholly independent.", "caveats": ["The learned potential treated Tm as Lu. DFT has Tm with its 4f shell in the core, so the edges leave out any 4f levels.", "By our own rule, a cell is partly crystallised if its cations' strongest Bragg peak is over half a perfect crystal's. Glassy ones have 0.15 to 0.4 of it, and some lie between.", "The hybrid's gaps of these glasses can miss those of real films by about 2 eV either way. Silica's is 9.9 eV against a measured 8.9 (Afanas'ev and Stesmans, 2000), and MgO's barriers on GaN are 2.3 eV for holes and 0.1 for electrons, against a measured 1.2 and 2.8 (Supardan and colleagues, 2019)."], "quench_ps": 14.1, "partly_crystallised": false, "density_g_cm3": 5.724, "optical_permittivity_zz": 3.359, "gap_ev": {"r2scan": 2.867, "hse06": 4.011, "dielectric_dependent_pbe0": 5.229, "dielectric_dependent_pbe0_with_vibrations": 5.11}, "cations": {"Ga": {"anions_around": 4.378, "median_bond_angstrom": 1.876}, "Tm": {"anions_around": 6.333, "median_bond_angstrom": 2.226}}, "largest_force_left_ev_angstrom": 0.024, "structure_from_learned_potential": {"lattice_angstrom": [[11.446, 0.0, 0.0], [0.0, 11.446, 0.0], [0.0, 0.0, 11.446]], "sites_fractional": [["O", 0.9302, 0.1884, 0.5233], ["Ga", 0.633, 0.9472, 0.4464], ["O", 0.289, 0.3726, 0.6499], ["O", 0.7733, 0.5443, 0.4676], ["Ga", 0.6716, 0.4191, 0.5019], ["O", 0.2968, 0.9585, 0.0523], ["Tm", 0.8322, 0.715, 0.0871], ["Tm", 0.4502, 0.6861, 0.7115], ["Ga", 0.5057, 0.6313, 0.4359], ["O", 0.5687, 0.8413, 0.7371], ["O", 0.5886, 0.4702, 0.9943], ["Ga", 0.5904, 0.126, 0.9061], ["O", 0.3537, 0.1465, 0.2083], ["Ga", 0.0714, 0.1083, 0.4893], ["O", 0.8153, 0.3581, 0.1313], ["Tm", 0.326, 0.1385, 0.0086], ["Ga", 0.6799, 0.9553, 0.1402], ["Ga", 0.8361, 0.9753, 0.9491], ["O", 0.5895, 0.2593, 0.5483], ["Ga", 0.3494, 0.8685, 0.932], ["O", 0.1114, 0.5088, 0.5097], ["O", 0.7592, 0.345, 0.3752], ["O", 0.5095, 0.137, 0.0437], ["O", 0.4197, 0.519, 0.8143], ["O", 0.4235, 0.0039, 0.8704], ["Ga", 0.7196, 0.1969, 0.3338], ["O", 0.4957, 0.9951, 0.5248], ["O", 0.1313, 0.2252, 0.5983], ["Ga", 0.4772, 0.3984, 0.9042], ["O", 0.9284, 0.4404, 0.6311], ["O", 0.7081, 0.118, 0.1825], ["Ga", 0.0127, 0.8213, 0.5517], ["O", 0.602, 0.8111, 0.1455], ["O", 0.9855, 0.976, 0.5404], ["O", 0.2181, 0.7807, 0.8884], ["O", 0.468, 0.7582, 0.9339], ["O", 0.4639, 0.6597, 0.2704], ["Ga", 0.8045, 0.4608, 0.2664], ["Ga", 0.4803, 0.985, 0.7182], ["O", 0.6975, 0.7114, 0.9537], ["O", 0.1809, 0.4499, 0.8996], ["Ga", 0.9723, 0.2852, 0.6437], ["Ga", 0.1963, 0.7774, 0.7281], ["O", 0.5616, 0.2529, 0.2916], ["Ga", 0.6133, 0.8301, 0.8912], ["Ga", 0.8549, 0.246, 0.8651], ["Tm", 0.7366, 0.7098, 0.5575], ["O", 0.3413, 0.8528, 0.6885], ["O", 0.5856, 0.79, 0.4093], ["O", 0.1432, 0.5089, 0.1276], ["O", 0.8311, 0.9052, 0.0967], ["Ga", 0.7278, 0.4032, 0.0062], ["O", 0.6827, 0.4186, 0.6678], ["O", 0.9552, 0.4899, 0.3291], ["Ga", 0.2672, 0.4389, 0.0554], ["Ga", 0.4504, 0.356, 0.3451], ["O", 0.1507, 0.0239, 0.2361], ["O", 0.9531, 0.7031, 0.9409], ["O", 0.8055, 0.2148, 0.7154], ["O", 0.8122, 0.6517, 0.7219], ["Ga", 0.077, 0.1682, 0.1986], ["Ga", 0.9424, 0.5368, 0.4917], ["O", 0.2466, 0.6248, 0.6873], ["Ga", 0.0642, 0.5797, 0.255], ["Ga", 0.5142, 0.1289, 0.2022], ["O", 0.1334, 0.2192, 0.352], ["O", 0.145, 0.2389, 0.0661], ["O", 0.8289, 0.4198, 0.8796], ["O", 0.3683, 0.6862, 0.5019], ["Tm", 0.8207, 0.0492, 0.6063], ["O", 0.9045, 0.121, 0.9703], ["Tm", 0.3286, 0.8849, 0.497], ["O", 0.5722, 0.6313, 0.5878], ["Ga", 0.4679, 0.1588, 0.532], ["Ga", 0.1232, 0.2915, 0.9127], ["O", 0.3173, 0.4387, 0.3172], ["Tm", 0.2109, 0.3589, 0.4627], ["O", 0.7191, 0.2358, 0.9629], ["O", 0.5691, 0.9865, 0.2757], ["O", 0.6187, 0.0859, 0.7422], ["Ga", 0.8295, 0.193, 0.1042], ["O", 0.3533, 0.8876, 0.3077], ["Ga", 0.311, 0.614, 0.2293], ["Ga", 0.8104, 0.4912, 0.7354], ["O", 0.8477, 0.9121, 0.8053], ["Ga", 0.5009, 0.8267, 0.2719], ["O", 0.6638, 0.9776, 0.9633], ["Ga", 0.2701, 0.4842, 0.763], ["O", 0.036, 0.789, 0.7122], ["O", 0.0046, 0.2753, 0.8078], ["O", 0.1686, 0.7902, 0.5329], ["O", 0.3701, 0.5589, 0.0861], ["Ga", 0.2651, 0.1137, 0.3349], ["O", 0.9256, 0.1679, 0.227], ["O", 0.9275, 0.7019, 0.4953], ["Ga", 0.6402, 0.258, 0.7024], ["O", 0.2207, 0.0352, 0.4691], ["O", 0.5338, 0.2714, 0.8263], ["O", 0.7233, 0.0836, 0.4425], ["O", 0.539, 0.4698, 0.4194], ["Tm", 0.5505, 0.6378, 0.0742], ["O", 0.3822, 0.1197, 0.6614], ["O", 0.7452, 0.8913, 0.5511], ["Ga", 0.2638, 0.2177, 0.6966], ["O", 0.3683, 0.3303, 0.0036], ["O", 0.2319, 0.193, 0.8487], ["Ga", 0.2407, 0.8979, 0.1882], ["O", 0.2382, 0.7462, 0.1408], ["O", 0.7351, 0.5741, 0.1729], ["O", 0.9984, 0.689, 0.1635], ["Ga", 0.2124, 0.6355, 0.5035], ["O", 0.3656, 0.2352, 0.4336], ["Tm", 0.1204, 0.6705, 0.0163], ["Ga", 0.9043, 0.7593, 0.8024], ["O", 0.1908, 0.6364, 0.3374]]}, "structure_after_r2scan": {"lattice_angstrom": [[11.842, -0.123, -0.044], [-0.123, 11.145, 0.19], [-0.044, 0.19, 11.444]], "sites_fractional": [["O", 0.9395, 0.1964, 0.5326], ["Ga", 0.6271, 0.9427, 0.481], ["O", 0.2976, 0.3881, 0.6414], ["O", 0.7772, 0.542, 0.4543], ["Ga", 0.6759, 0.4138, 0.4943], ["O", 0.2674, 0.9563, 0.0576], ["Tm", 0.8293, 0.7157, 0.0892], ["Tm", 0.4437, 0.6844, 0.6934], ["Ga", 0.5047, 0.6311, 0.4378], ["O", 0.5335, 0.8363, 0.7665], ["O", 0.5892, 0.4654, 0.0038], ["Ga", 0.5956, 0.1386, 0.91], ["O", 0.3447, 0.1529, 0.2011], ["Ga", 0.0741, 0.1177, 0.4841], ["O", 0.8264, 0.3572, 0.1277], ["Tm", 0.3159, 0.1362, 0.9942], ["Ga", 0.6909, 0.9551, 0.1415], ["Ga", 0.8353, 0.9817, 0.9419], ["O", 0.5898, 0.2557, 0.5457], ["Ga", 0.3427, 0.8605, 0.9597], ["O", 0.1039, 0.5029, 0.5241], ["O", 0.7522, 0.3344, 0.3701], ["O", 0.4967, 0.1365, 0.0298], ["O", 0.4168, 0.5306, 0.8147], ["O", 0.381, 0.9981, 0.8736], ["Ga", 0.7038, 0.1853, 0.3293], ["O", 0.4868, 0.9957, 0.5234], ["O", 0.1394, 0.2404, 0.5864], ["Ga", 0.4801, 0.4066, 0.905], ["O", 0.9226, 0.4457, 0.6301], ["O", 0.7272, 0.1151, 0.1853], ["Ga", 0.0237, 0.8223, 0.5423], ["O", 0.6464, 0.7956, 0.1777], ["O", 0.9877, 0.9786, 0.5304], ["O", 0.2275, 0.7632, 0.8983], ["O", 0.4744, 0.791, 0.0079], ["O", 0.465, 0.6625, 0.2731], ["Ga", 0.8115, 0.453, 0.2665], ["Ga", 0.4541, 0.9868, 0.7352], ["O", 0.6881, 0.7103, 0.9611], ["O", 0.18, 0.4546, 0.8948], ["Ga", 0.9966, 0.3025, 0.637], ["Ga", 0.2003, 0.7806, 0.7417], ["O", 0.5585, 0.2436, 0.2805], ["Ga", 0.5997, 0.8334, 0.9117], ["Ga", 0.8501, 0.2518, 0.8599], ["Tm", 0.7422, 0.7048, 0.5503], ["O", 0.3298, 0.8559, 0.6785], ["O", 0.584, 0.7978, 0.4145], ["O", 0.1433, 0.4955, 0.1219], ["O", 0.8384, 0.9099, 0.0888], ["Ga", 0.7276, 0.4017, 0.0092], ["O", 0.6897, 0.4187, 0.6595], ["O", 0.9579, 0.4781, 0.333], ["Ga", 0.2713, 0.441, 0.0498], ["Ga", 0.4615, 0.3534, 0.3376], ["O", 0.1547, 0.019, 0.2509], ["O", 0.952, 0.7142, 0.9403], ["O", 0.7874, 0.1986, 0.7237], ["O", 0.8186, 0.6589, 0.7193], ["Ga", 0.089, 0.1619, 0.1923], ["Ga", 0.943, 0.5379, 0.4881], ["O", 0.2405, 0.6306, 0.6853], ["Ga", 0.0697, 0.5614, 0.2518], ["Ga", 0.4955, 0.1282, 0.1869], ["O", 0.1409, 0.2293, 0.3455], ["O", 0.1475, 0.2317, 0.0547], ["O", 0.8262, 0.4239, 0.8794], ["O", 0.3668, 0.6763, 0.5034], ["Tm", 0.8326, 0.0491, 0.6108], ["O", 0.904, 0.1311, 0.9689], ["Tm", 0.3225, 0.8883, 0.4889], ["O", 0.5753, 0.6341, 0.5858], ["Ga", 0.4644, 0.1607, 0.534], ["Ga", 0.1179, 0.2927, 0.9045], ["O", 0.3369, 0.4317, 0.2918], ["Tm", 0.2186, 0.3786, 0.441], ["O", 0.718, 0.2369, 0.9631], ["O", 0.5602, 0.9892, 0.239], ["O", 0.59, 0.0833, 0.7543], ["Ga", 0.8477, 0.1914, 0.1116], ["O", 0.3617, 0.8846, 0.3051], ["Ga", 0.3173, 0.6039, 0.2302], ["Ga", 0.811, 0.4932, 0.7325], ["O", 0.864, 0.9277, 0.7973], ["Ga", 0.5121, 0.8311, 0.2685], ["O", 0.6679, 0.9817, 0.9653], ["Ga", 0.2714, 0.4867, 0.7635], ["O", 0.0484, 0.7942, 0.7067], ["O", 0.9993, 0.2821, 0.8011], ["O", 0.1645, 0.7876, 0.4939], ["O", 0.3724, 0.5631, 0.0834], ["Ga", 0.2671, 0.1231, 0.3359], ["O", 0.946, 0.1609, 0.2272], ["O", 0.9271, 0.7057, 0.4948], ["Ga", 0.6369, 0.256, 0.7013], ["O", 0.2216, 0.0433, 0.4737], ["O", 0.5397, 0.2868, 0.8235], ["O", 0.7198, 0.0732, 0.4457], ["O", 0.5439, 0.4687, 0.4162], ["Tm", 0.5615, 0.6322, 0.0946], ["O", 0.3774, 0.126, 0.6616], ["O", 0.7355, 0.888, 0.5836], ["Ga", 0.2653, 0.2285, 0.6863], ["O", 0.3643, 0.3331, 0.9905], ["O", 0.2226, 0.2001, 0.8355], ["Ga", 0.239, 0.892, 0.2013], ["O", 0.2238, 0.7338, 0.1612], ["O", 0.7354, 0.5619, 0.1712], ["O", 0.9918, 0.6702, 0.1648], ["Ga", 0.208, 0.6312, 0.5109], ["O", 0.369, 0.2406, 0.4305], ["Tm", 0.1113, 0.6658, 0.021], ["Ga", 0.9134, 0.7688, 0.7955], ["O", 0.1992, 0.5804, 0.3454]]}, "run_times": ["r²SCAN and HSE06 on the channel's crystal in our DFT code (4 atoms): 11 s on 16 vCPUs (Intel Xeon).", "melt, quench and vibrations of the glass with PET-MAD, 6 runs (115 atoms): 1,318 to 2,578 s each on 4 vCPUs (AMD EPYC, Intel Xeon).", "r²SCAN relaxation of the glass in our DFT code, 6 runs (115 atoms): 216 to 492 s each on 16 vCPUs (Intel Xeon).", "levels of the glass in our DFT code, once with HSE06 and twice with dielectric-dependent PBE0, 6 runs (115 atoms): 475 to 921 s each on 16 vCPUs (Intel Xeon).", "melt and quench of the insulator on the channel with PET-MAD, 10 runs (302 atoms): 955 to 1,987 s each on 16 vCPUs (AMD EPYC, Intel Xeon).", "r²SCAN relaxation of the stack in our DFT code, 10 runs (392 atoms): 526 to 2,134 s each on 16 vCPUs (Intel Xeon)."]}